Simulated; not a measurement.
{"formula": "K2Zr(BO3)2", "space_group": "R-3m", "property": "point defect", "of": {"defect": "Nb on Zr's site"}, "method": {"name": "HSE06 supercell at one k-point, with the atoms held where r²SCAN left them after a search in PBEsol, and corrected for its size", "program": "VASP 6.6.1, with our DFT code for the band gap and the permittivities, and pydefect 0.10.1 for the correction"}, "notes": ["Charges from +1 to −1 were calculated, in a supercell of 66 atoms whose images lie 10.0 Å apart. There, at one mean-value k-point, away from Γ, VASP relaxed ten defect structures with PBEsol, and then, with r²SCAN, the best at each charge that the defect held. A relaxation stops, often at its first step in the second functional, once it is predicted to gain under 4 meV more in the first or 8 meV in the second, and that gain is counted. One that runs out of steps may have up to 50 meV left. The size correction (after Kumagai and Oba) uses a static permittivity of 7.7 to 9.7 by axis.", "Where Nb has a partly filled d or f shell, its levels are less sure, since its structures and spins come from semilocal functionals, and a hybrid too can misplace such a shell.", "Each charge's spin was chosen at a k-point that splits degenerate levels, and in PBEsol unless another came close there, so a higher one may be the true one. Only the nearest neighbours are listed, so longer bonds may be left out.", "The remaining notes are on the crystal's structure and ground state.", "The gap in r²SCAN is typically 20 to 30% too narrow, by our tests."], "caution": "Some of these results are doubtful; see the notes after them.", "structure": {"cell": {"a": 5.297, "c": 17.456}, "sites": [["K", "6c", 0, 0, 0.21], ["Zr", "3a", 0, 0, 0], ["B", "6c", 0, 0, 0.404], ["O", "18h", 0.15, 0.85, 0.5955]], "relaxed_in": "r²SCAN", "starting_structure": "a measured one from the Crystallography Open Database"}, "values": {"host_band_gap_eV": 5.3, "stable_charges": [1, 0, -1], "transition_levels": [{"charges": "+1/0", "above_valence_band_eV": 3.01, "below_conduction_band_eV": 2.29}, {"charges": "0/-1", "above_valence_band_eV": 4.55, "below_conduction_band_eV": 0.75}]}, "ground_state": {"method": "r²SCAN", "program": "our DFT code", "energy_above_hull_meV_per_atom": 0, "magnetic_order": "none"}, "notes_on_the_results": {"notes": ["VASP then ran HSE06 on three of the defect's structures and on the perfect cell, with the atoms held. Those are the states that were stable in r²SCAN or might become so, with any other spin that lay lowest in PBEsol but that neither of the two could hold, and the hybrid hasn't tested any other charge. The valence-band top is the perfect cell's highest level, moved by r²SCAN's step from its k-point to the true top, and the gap of 5.3 eV is HSE06's by our DFT code.", "As the Fermi level rises through the gap, the defect's charge goes from +1 to 0, then −1. (+1/0) lies 3.01 eV above the valence-band top and 2.29 eV below the conduction-band bottom. (0/−1) lies 4.55 eV above the valence-band top and 0.75 eV below the conduction-band bottom.", "Counting from the valence-band top, the study from r²SCAN's energies, in the same gap, has (+1/0) at 3.22 eV; (0/−1) at 4.61 eV.", "At a charge of +1, it has 6 O at 2.01 Å, where Zr had 6 O at 2.09 Å. At a charge of 0, with one unpaired electron and 94% of the atoms' spin on one Nb, it has 6 O at 2.07 Å, where Zr had 6 O at 2.09 Å. At a charge of −1, with two unpaired electrons and 94% of the atoms' spin on one Nb, it has 6 O at 2.14 to 2.21 Å, where Zr had 6 O at 2.09 Å.", "HSE06 often makes so wide a gap too narrow, by a few tenths of an eV or, in the widest, by over 2 eV, so levels may lie further from one edge or both than is given, and one just inside the true gap may be missed."], "on_the_method": {"known_error": "Twenty donors' levels were 0.13 eV from measured ones on average, but the eight deeper than 0.1 eV were 0.3 off and the worst 1.2."}}, "run_times": {"this_property": ["Our DFT code, r²SCAN single point (11 atoms, 108 k-points): 6 s on 4 vCPUs (Intel Xeon).", "Our DFT code, HSE06 single point with band energies (11 atoms, 50 k-points, bands at 1 k-point): 9 s on 16 vCPUs (AMD EPYC).", "Our DFT code, r²SCAN single point with band energies (11 atoms, 196 k-points, bands at 4 k-points): 6 s on 4 vCPUs (Intel Xeon).", "Our DFT code, r²SCAN DFPT Γ-point phonons, permittivity and Born charges with their ground state (11 atoms, 108 k-points, further k-points of its own for the field's response): 14 s on 16 vCPUs (Intel Xeon).", "pydefect, finite-size charge corrections, 12 runs: 2 to 4 s each on 4 vCPUs (AMD EPYC), summing to 33 s.", "Its runs, timed or not, include those on the perfect crystal, and the semilocal search for the defect's structures."]}}